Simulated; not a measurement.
{"material": "amorphous SiO₂/largely crystalline HfO₂ with an oxide layer of 50% Ca and 50% Ce, at 10.9×10¹⁴ cations/cm²", "family": "thinner and thicker dipole layers between amorphous silica and largely crystalline hafnia", "design": {"dopant": "Ca", "codopant": "Ce", "share": 50, "cations": 12}, "added_cations_1e14_per_cm2": {"Ca": 5.44, "Ce": 5.44}, "method": "Learned potentials made this structure. NEP89 quenched the two films, and PET-MAD relaxed them, and then, with every mass set to 25 u, melted the middle of the stack at 5000 K, held it at 3200 K for 4.5 ps, cooled it to 1400 K in 9 ps and then to 100 K, and relaxed it. r²SCAN at 500 eV (PAW, Γ point, dipole correction) then relaxed it for up to 12 steps, towards 0.12 eV/Å. Atoms tagged 0 stayed where the potentials put them, and those tagged 2 moved as one body. The undoped stacks' and crystalline oxides' values were calculated beforehand in the DFT code, with the same PAW files. A threshold shift is the vacuum step of a blank, which is the same stack with a layer of HfO₂, less this stack's. The blank's layer has as many cations as this one. What HSE06 adds to the blank is taken from a blank with eight. No cell was tested for whether bonds still join the silica to the hafnia.", "check_against_measurements": "At this dose the method failed its check. With La, Al and Y, mean shifts from the blank were 0.37 V off, where predicting no shift gives 0.29, though the three came out in the measured order. From the stack with no layer, which wasn't the check's zero, they were 0.20 V off. The measured values were interpolated or scaled from other doses, and the other elements and quantities are unchecked at this one. No measured shift was compared for Ca. No measured shift was compared for Ce.", "limits": "There is no silicon channel, gate metal or fixed charge, and the layer was put at the interface by hand. The potentials have no explicit long-range electrostatics. PET-MAD's energies favour large dipoles more than r²SCAN's do, so it probably exaggerates differences between layers. The slab's free faces can set its gap. The melt's height is fixed by an assumed volume for each oxide, which the added thickness mostly repeats.", "note": "This is one small glass. Its step scatters from glass to glass by 0.6 to 1.2 V, depending on the layer, so only the mean of many is a prediction. A state's shares are as the DFT code divides it among the atoms, and another division would give other shares.", "zero_of_the_shifts": "The blank only adds HfO₂ to HfO₂, which should shift nothing, yet its vacuum step lies 0.41 ± 0.05 V from that of the stack with no layer, for an unknown cause. So the zero of these shifts is unsure by about that much, and those from the blank were mostly more negative than the measured ones.", "threshold_shift_of_all_cells_V": {"mean": -0.842, "standard_error": 0.06, "cells": 122, "mean_from_the_stack_with_no_layer": -0.416}, "r2SCAN": {"vacuum_step_hafnia_less_silica_eV": -1.768, "slab_gap_eV": 1.428, "highest_filled_state_shares": {"Si": 0.02, "O": 0.93, "Hf": 0.01, "Ce": 0.03, "Ca": 0.01}, "lowest_empty_state_shares": {"Si": 0.0, "O": 0.04, "Hf": 0.0, "Ce": 0.96, "Ca": 0.0}, "threshold_shift_V": -0.347, "largest_force_left_eV_per_angstrom": 0.074, "dopants": {"Ca": {"effective_coordination_number": 4.81, "oxygen_bond_angstrom": 2.354, "share_of_its_oxygens_on_Si": 0.56, "share_of_its_oxygens_on_Hf": 0.59}, "Ce": {"effective_coordination_number": 4.95, "oxygen_bond_angstrom": 2.239, "share_of_its_oxygens_on_Si": 0.69, "share_of_its_oxygens_on_Hf": 0.34}}, "Si_O_Si_bridges": 33, "oxygens_on_one_Si": 30, "O_O_bonds": 0}, "structure_from_the_learned_potentials": {"cell_angstrom": [10.5, 10.5, 31.0], "elements": "Si O Si O Si O Si Si O O O Si O Si O O O Si O O O O Si O Si O O O O Si O O O O O O Si Si Si Si Si O O O O O Si O O O O O O O O O Si O O O Si Si O O O Si O Si O O Si Si O O Hf Hf O O Hf O Hf O O O O Hf Hf O Hf O Hf O O Hf O O O O O Hf O Hf O O O O Hf O O O O Hf O O Hf O O Hf Hf O O Hf O Hf Hf O Hf O O O Hf O O O Hf O O O O O O Hf Hf O O O O O Ce O Ce Ce O Ca Ca Ce O O O O Ca Ca Ca O O Ca Ce O O O O O O Ce", "tags": "010100001111110111111101100110010010111010000111100000100001010011010010121221122121122112221112211121211111221211112211122212121221221222121222111111111111111111111111111111", "positions_angstrom": [[3.743, 9.258, 7.563], [5.558, 3.118, 11.36], [0.996, 9.025, 6.721], [3.802, 1.492, 11.274], [5.669, 6.847, 7.729], [3.729, 0.395, 7.776], [1.188, 6.043, 6.402], [9.689, 3.949, 6.17], [5.578, 8.356, 18.056], [5.507, 6.66, 15.742], [7.922, 3.612, 12.475], [8.68, 0.682, 9.499], [2.223, 7.434, 10.99], [1.584, 3.877, 10.908], [6.398, 7.084, 9.154], [1.045, 3.148, 16.175], [5.917, 5.241, 12.918], [6.057, 1.538, 16.224], [0.334, 4.56, 10.128], [8.594, 9.521, 12.922], [4.727, 8.591, 11.276], [0.254, 0.116, 12.349], [3.985, 4.706, 6.523], [0.303, 6.874, 19.573], [8.728, 3.133, 13.786], [5.349, 4.508, 5.598], [6.988, 3.467, 7.431], [8.9, 9.592, 9.648], [2.276, 9.891, 10.968], [10.188, 5.199, 8.836], [9.614, 4.097, 7.798], [9.574, 7.818, 17.617], [8.946, 6.193, 9.121], [3.477, 3.138, 6.762], [3.079, 3.878, 10.236], [4.702, 2.614, 8.843], [6.614, 4.266, 11.815], [9.566, 6.43, 18.541], [4.259, 2.775, 10.396], [4.295, 1.884, 7.459], [9.197, 0.484, 12.503], [2.595, 9.152, 6.414], [4.532, 5.652, 7.774], [8.241, 4.316, 5.465], [0.747, 9.041, 8.332], [8.69, 1.483, 13.678], [1.202, 3.538, 14.579], [7.604, 7.272, 11.34], [3.558, 7.718, 13.705], [8.18, 1.117, 6.427], [0.695, 7.567, 6.055], [9.844, 1.242, 8.436], [0.072, 10.287, 6.233], [0.232, 5.026, 5.584], [3.348, 10.444, 13.691], [2.716, 5.594, 5.998], [6.854, 4.629, 6.28], [5.634, 1.477, 6.646], [7.288, 1.22, 8.838], [8.655, 1.14, 11.086], [9.772, 1.103, 6.785], [9.28, 8.061, 13.397], [5.046, 8.304, 7.226], [3.22, 8.6, 8.956], [7.076, 4.908, 10.412], [7.574, 6.39, 10.002], [6.85, 6.189, 6.79], [3.278, 8.648, 10.587], [0.929, 5.877, 8.013], [10.278, 2.436, 5.986], [4.001, 9.137, 14.381], [7.044, 1.832, 7.342], [4.449, 10.181, 19.716], [2.977, 3.102, 23.522], [4.144, 7.049, 17.295], [1.728, 6.594, 25.108], [5.831, 4.848, 25.532], [5.15, 2.961, 19.863], [3.21, 10.243, 21.39], [0.582, 4.844, 25.535], [1.729, 3.096, 25.108], [4.345, 1.463, 21.916], [8.226, 3.095, 23.523], [2.459, 1.973, 19.166], [7.942, 7.418, 14.078], [9.64, 8.344, 24.004], [6.978, 3.096, 25.109], [1.181, 2.369, 11.182], [0.661, 1.131, 19.82], [0.584, 8.344, 25.529], [4.391, 8.348, 24.004], [5.506, 10.098, 23.719], [2.178, 8.323, 17.725], [2.893, 2.981, 21.082], [9.566, 5.256, 21.868], [0.584, 1.346, 25.531], [8.225, 6.599, 23.522], [9.613, 1.403, 21.83], [7.219, 8.703, 20.689], [2.088, 1.037, 12.353], [3.025, 4.85, 25.481], [4.93, 5.114, 19.875], [0.254, 6.592, 23.719], [1.802, 1.248, 21.516], [0.947, 0.188, 17.956], [7.026, 1.052, 21.01], [5.334, 8.274, 20.087], [6.885, 0.232, 16.661], [0.256, 3.096, 23.718], [2.975, 10.095, 23.521], [3.864, 8.999, 15.992], [9.641, 4.844, 24.005], [4.24, 8.548, 21.848], [1.018, 3.721, 21.168], [9.454, 3.339, 21.138], [9.374, 8.28, 21.919], [8.276, 1.35, 25.48], [1.727, 10.094, 25.106], [8.474, 10.119, 21.366], [2.123, 2.451, 13.818], [2.972, 4.55, 19.717], [9.641, 1.347, 24.005], [5.833, 1.346, 25.534], [6.977, 6.597, 25.107], [8.068, 6.73, 21.342], [3.026, 8.346, 25.479], [0.512, 8.794, 18.764], [3.025, 1.348, 25.474], [3.984, 6.905, 19.441], [8.272, 4.847, 25.477], [4.391, 4.848, 24.005], [6.724, 2.761, 17.125], [8.276, 8.347, 25.481], [8.225, 10.098, 23.523], [6.109, 2.742, 21.587], [5.505, 3.097, 23.72], [2.976, 6.597, 23.522], [5.834, 8.349, 25.531], [7.509, 3.932, 20.92], [0.252, 10.095, 23.719], [4.473, 4.376, 21.854], [4.393, 1.346, 24.003], [6.979, 10.097, 25.11], [5.504, 6.598, 23.717], [1.764, 9.55, 20.201], [4.556, 1.328, 17.033], [10.117, 7.511, 12.056], [6.095, 6.457, 20.919], [3.144, 10.354, 17.734], [0.036, 7.882, 14.433], [5.957, 4.515, 15.591], [2.93, 3.769, 17.463], [9.895, 5.229, 17.557], [5.401, 0.937, 12.896], [0.663, 6.594, 16.207], [0.283, 8.809, 10.32], [8.136, 3.803, 15.12], [9.674, 10.116, 19.763], [1.51, 5.169, 14.636], [10.281, 3.504, 13.759], [6.899, 8.59, 16.102], [1.409, 5.982, 21.287], [6.21, 1.124, 18.868], [9.798, 2.566, 19.322], [5.876, 2.05, 14.718], [9.271, 3.176, 17.088], [1.665, 6.673, 13.029], [1.801, 4.844, 12.168], [5.048, 5.127, 17.838], [8.267, 6.238, 19.43], [2.553, 5.784, 17.11], [4.048, 3.864, 15.678], [5.632, 9.302, 14.063], [6.028, 7.486, 12.774]]}, "structure_after_r2SCAN": {"cell_angstrom": [10.5, 10.5, 31.0], "elements": "Si O Si O Si O Si Si O O O Si O Si O O O Si O O O O Si O Si O O O O Si O O O O O O Si Si Si Si Si O O O O O Si O O O O O O O O O Si O O O Si Si O O O Si O Si O O Si Si O O Hf Hf O O Hf O Hf O O O O Hf Hf O Hf O Hf O O Hf O O O O O Hf O Hf O O O O Hf O O O O Hf O O Hf O O Hf Hf O O Hf O Hf Hf O Hf O O O Hf O O O Hf O O O O O O Hf Hf O O O O O Ce O Ce Ce O Ca Ca Ce O O O O Ca Ca Ca O O Ca Ce O O O O O O Ce", "tags": "010100001111110111111101100110010010111010000111100000100001010011010010121221122121122112221112211121211111221211112211122212121221221222121222111111111111111111111111111111", "positions_angstrom": [[3.743, 9.258, 7.563], [5.33, 3.317, 11.309], [0.996, 9.025, 6.721], [3.695, 1.56, 11.26], [5.669, 6.847, 7.729], [3.729, 0.395, 7.776], [1.188, 6.043, 6.402], [9.689, 3.949, 6.17], [5.427, 8.459, 18.014], [5.522, 6.786, 15.619], [7.644, 3.416, 12.478], [8.678, 0.698, 9.494], [2.219, 7.473, 10.995], [1.505, 3.888, 10.908], [6.398, 7.084, 9.154], [0.737, 3.275, 16.098], [5.898, 5.322, 12.912], [5.659, 1.606, 16.103], [0.265, 4.656, 10.205], [8.513, 9.55, 12.88], [4.691, 8.72, 11.315], [0.214, 0.06, 12.319], [3.985, 4.706, 6.523], [-0.208, 7.182, 19.385], [8.595, 3.12, 13.735], [5.349, 4.508, 5.598], [6.988, 3.467, 7.431], [8.891, 9.607, 9.665], [2.229, 9.931, 10.931], [10.188, 5.199, 8.836], [9.614, 4.097, 7.798], [8.948, 8.045, 17.457], [8.946, 6.193, 9.121], [3.477, 3.138, 6.762], [2.893, 3.838, 10.051], [4.702, 2.614, 8.843], [6.498, 4.302, 11.794], [9.061, 6.654, 18.392], [4.124, 2.828, 10.336], [4.295, 1.884, 7.459], [9.173, 0.491, 12.476], [2.595, 9.152, 6.414], [4.532, 5.652, 7.774], [8.241, 4.316, 5.465], [0.747, 9.041, 8.332], [8.77, 1.483, 13.696], [0.953, 3.633, 14.494], [7.561, 7.309, 11.344], [3.476, 7.744, 13.677], [8.18, 1.117, 6.427], [0.695, 7.567, 6.055], [9.844, 1.242, 8.436], [0.072, 10.287, 6.233], [0.232, 5.026, 5.584], [3.232, 10.468, 13.665], [2.716, 5.594, 5.998], [6.854, 4.629, 6.28], [5.634, 1.477, 6.646], [7.288, 1.22, 8.838], [8.653, 1.173, 11.075], [9.772, 1.103, 6.785], [9.245, 8.114, 13.366], [5.046, 8.304, 7.226], [3.22, 8.6, 8.956], [7.121, 4.928, 10.454], [7.581, 6.41, 10.01], [6.85, 6.189, 6.79], [3.258, 8.699, 10.584], [0.929, 5.877, 8.013], [10.278, 2.436, 5.986], [3.878, 9.166, 14.37], [7.044, 1.832, 7.342], [3.867, 10.329, 19.489], [2.397, 3.382, 23.39], [4.134, 7.15, 17.103], [1.149, 6.874, 24.976], [5.252, 5.128, 25.4], [4.752, 3.172, 19.722], [2.668, 10.508, 21.21], [0.002, 5.125, 25.403], [1.149, 3.376, 24.976], [3.804, 1.711, 21.764], [7.647, 3.376, 23.391], [1.981, 2.18, 19.016], [7.929, 7.458, 14.074], [9.06, 8.624, 23.872], [6.399, 3.376, 24.977], [1.047, 2.39, 11.189], [0.173, 1.372, 19.676], [0.004, 8.625, 25.397], [3.811, 8.628, 23.872], [4.926, 10.378, 23.587], [1.453, 8.691, 17.46], [2.368, 3.289, 20.932], [9.021, 5.543, 21.762], [0.004, 1.627, 25.399], [7.646, 6.879, 23.39], [9.068, 1.68, 21.706], [6.708, 8.938, 20.622], [1.988, 1.075, 12.346], [2.445, 5.13, 25.348], [4.536, 5.319, 19.739], [-0.325, 6.873, 23.587], [1.272, 1.546, 21.372], [0.346, 0.509, 17.778], [6.459, 1.234, 20.91], [4.838, 8.486, 19.97], [6.503, 0.354, 16.639], [-0.323, 3.377, 23.586], [2.395, 10.376, 23.389], [3.585, 9.016, 15.969], [9.062, 5.124, 23.873], [3.673, 8.817, 21.703], [0.579, 4.156, 21.07], [9.008, 3.622, 21.034], [8.902, 8.549, 21.782], [7.696, 1.63, 25.348], [1.148, 10.375, 24.974], [7.951, 10.386, 21.247], [1.844, 2.452, 13.842], [2.616, 4.698, 19.419], [9.062, 1.627, 23.873], [5.253, 1.626, 25.402], [6.397, 6.877, 24.975], [7.554, 7.015, 21.216], [2.446, 8.626, 25.347], [-0.153, 9.121, 18.575], [2.445, 1.628, 25.342], [3.615, 7.094, 19.204], [7.693, 5.128, 25.345], [3.811, 5.128, 23.873], [6.245, 2.883, 16.991], [7.696, 8.627, 25.348], [7.645, 10.378, 23.391], [5.62, 2.954, 21.471], [4.925, 3.377, 23.588], [2.396, 6.877, 23.39], [5.254, 8.629, 25.399], [7.053, 4.103, 20.792], [-0.327, 10.376, 23.587], [3.944, 4.615, 21.688], [3.813, 1.626, 23.871], [6.399, 10.377, 24.978], [4.925, 6.879, 23.585], [1.167, 9.838, 20.028], [4.113, 1.413, 16.832], [10.069, 7.507, 12.045], [5.602, 6.688, 20.848], [2.544, 10.535, 17.506], [0.011, 8.038, 14.387], [5.812, 4.565, 15.476], [2.659, 3.976, 17.284], [9.486, 5.475, 17.413], [5.321, 0.875, 12.771], [0.471, 6.805, 16.207], [0.268, 8.826, 10.316], [7.972, 3.731, 15.081], [9.072, 10.438, 19.59], [1.315, 5.247, 14.622], [10.076, 3.724, 13.597], [6.907, 8.711, 16.186], [0.718, 6.432, 21.328], [5.662, 1.276, 18.76], [9.391, 2.879, 19.239], [5.622, 2.059, 14.572], [9.079, 3.317, 17.025], [1.608, 6.665, 12.993], [1.91, 4.781, 12.184], [4.882, 5.28, 17.729], [7.794, 6.424, 19.321], [2.432, 6.059, 16.923], [3.86, 4.027, 15.533], [5.511, 9.349, 14.109], [6.025, 7.561, 12.826]]}, "run_times": ["melt and quench of 2 cells with the learned potential PET-MAD, 64 runs (174 atoms): 2,897 to 6,172 s each on 4 vCPUs (AMD EPYC, Intel Xeon).", "r²SCAN relaxation, 128 runs (174 atoms): 492 to 6,508 s each on 16 vCPUs (AMD EPYC, Intel Xeon).", "HSE06 single point, 3 runs (174 atoms): 1,021 to 1,399 s each on 16 vCPUs (Intel Xeon)."]}